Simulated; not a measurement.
{"formula": "NiHf2N2", "space_group": "I4/mmm", "property": "orbital make-up of the electronic states", "method": {"name": "r²SCAN, with Löwdin's projections of the states", "program": "our DFT code", "known_error": "In our tests on 61 crystals, our DFT code and VASP agreed within 0.05 eV on a centre and 1 point on a share nine times in ten, but another choice of orbitals often changes a share by 10 to 60% of itself, and typically moves a centre by 0.1 eV, or by 0.3 for an early metal's d and 0.7 for a metal's p."}, "notes": ["Our DFT code projects the states on free atoms' orbitals, made orthogonal by Löwdin's method, and our own script averages over energy, so counts and shares are approximate.", "A shell's centre is the mean energy of the middle 80% of its filled states, over all its element's atoms, and its marks are the means around their 10% and 90% points. Its count includes its share of the bonds, so a formally empty shell has one too.", "What a shell has below the lowest energy that is counted, as in the 2s bands of N, O and F, is left out, so its count can be short.", "Energies are from the Fermi level, and states are counted down to −12 eV. A shell may have gaps between its marks, so its centre is a mean and needn't be a level. Weight in a distant band can pull a mark far out, and the centre too.", "Densities of states are of both spins, and are converged to about 5%, except beside narrow peaks and in dips. Those at the Fermi level are averaged over about 0.1 eV, so beside a steep edge they take in its tail.", "The rest of the states lies in shells that aren't named, such as most elements' outer s, or in no orbital, as between the atoms. Most metals' empty p shells aren't projected on, so their neighbours' counts and shares take in part of that weight.", "These states are calculated without spin–orbit coupling, which would split Hf 5d."], "values": {"filled_shells": {"Ni 3d": {"electrons_per_atom": 8.7, "centre_eV": -2.45, "lower_mark_eV": -4.6, "upper_mark_eV": -1.2}, "Hf 5d": {"electrons_per_atom": 2.5, "centre_eV": -4.24, "lower_mark_eV": -7.3, "upper_mark_eV": -0.8}, "N 2p": {"electrons_per_atom": 4.2, "centre_eV": -5.73, "lower_mark_eV": -7.5, "upper_mark_eV": -3.2}}, "states_at_the_fermi_level_per_eV_per_atom": 0.33, "mean_states_per_eV_per_atom_in_ranges_from_the_fermi_level": {"−1.5 to 0 eV": 0.28, "−0.3 to 0 eV": 0.35, "0 to 0.3 eV": 0.29, "0 to 1.5 eV": 0.24}, "shares_at_the_fermi_level_percent": {"Hf 5d": 51, "Ni 3d": 35, "N 2p": 6, "the rest": 8}, "states_at_the_fermi_level_per_eV_per_atom_of_its_element": {"Ni 3d": 0.58, "Hf 5d": 0.42, "N 2p": 0.052}}, "structure": {"cell": {"a": 3.159, "c": 11.702}, "sites": [["Ni", "2a", 0, 0, 0], ["Hf", "4e", 0, 0, 0.3554], ["N", "4e", 0, 0, 0.1646]], "relaxed_in": "r²SCAN", "starting_structure": "a calculated one, made by putting other elements into a structure from the Materials Project or the Crystallography Open Database and relaxing it with the learned potential PET-OMat"}, "ground_state": {"method": "r²SCAN", "program": "our DFT code", "energy_above_hull_meV_per_atom": 0, "magnetic_order": "none"}, "notes_on_the_results": {"notes": ["Within 1.5 eV of the Fermi level the density of states, per eV and atom and averaged over about 0.1 eV, is highest (0.36) at −0.10 eV. It stays above half of that from −1.33 to +0.38 eV. Within 1.5 eV of the Fermi level it is lowest (0.17) at +0.45 eV."]}, "run_times": {"this_property": ["Our DFT code, r²SCAN single point with density of states (5 atoms, 12×12×12 k-mesh, 21×21×21 k-mesh for the density of states): 13 s on 16 vCPUs (AMD EPYC)."]}}